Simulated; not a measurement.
{"formula": "Sr5(PO4)3F", "space_group": "P6_3/m", "property": "surface energy and band edges", "of": {"face": "(0 0 0 1)", "termination": "half a plane of Sr, with 3 O at 0.57 Å beneath it as cut"}, "method": {"name": "r²SCAN on a slab, with HSE06 for the band edges that are marked so", "program": "dft", "known_error": "In our tests on ten faces, ionisation energies were on average 0.4 eV off in HSE06 and 0.8 in r²SCAN, and up to 1.1 and 1.7 too low (MgO), and seven faces' affinities 0.3 and 0.4 eV off on average, and up to 0.9 and 1.2; the surface energy is untested."}, "notes": ["The band edges are the crystal's own, and leave out the face's states in the gap.", "The cut leaves half of one plane on each side, and a face that ends in a whole plane can have very different values.", "The cut breaks 14.6 Sr–O (2.53 to 2.56 Å) bonds per nm², for the two new faces together.", "The slab is bare and stoichiometric. A learned potential (PET-OMat) chose its cut and starting positions, from which r²SCAN relaxed it, with its middle held. A reconstruction may have been missed.", "The remaining notes are on the crystal's structure and ground state.", "The gap in r²SCAN is typically 20 to 30% too narrow, by our tests."], "caution": "Some of these results are doubtful; see the notes after them.", "values": {"surface_energy_J_per_m2": 0.67, "ionisation_energy_eV": 5.71, "electron_affinity_eV": -0.35, "ionisation_energy_hse06_eV": 6.52, "electron_affinity_hse06_eV": -0.61, "filled_surface_states_above_valence_top_eV": 0.19, "tensile_surface_stress_averaged_over_directions_N_per_m": 0.3, "outer_atoms_move_out_from_slab_middle_A": {"Sr": -0.22}}, "structure": {"cell": {"a": 9.725, "c": 7.299}, "sites": [["Sr", "4f", "1/3", "2/3", -0.0003], ["Sr", "6h", 0.0143, 0.2545, 0.25], ["P", "6h", 0.4001, 0.3679, 0.25], ["O", "6h", 0.1494, 0.6688, 0.25], ["O", "6h", 0.5362, 0.1197, 0.25], ["O", "12i", 0.0845, 0.3448, 0.5789], ["F", "2a", 0, 0, 0.25]], "relaxed_in": "r²SCAN", "starting_structure": "a measured one from the Crystallography Open Database", "slab": {"atoms": 126, "thickness_A": 21.9, "surface_cell": {"a": 9.73, "b": 9.73, "gamma": 120.0}}}, "ground_state": {"method": "r²SCAN", "program": "dft", "energy_above_hull_meV_per_atom": 0, "magnetic_order": "none"}, "notes_on_the_results": {"notes": ["The slab's lowest empty level lies 0.9 eV below the crystal's conduction band. It isn't counted as a state of the face, since it is bound by under 0.7 eV, if at all, and so probably spreads into the vacuum.", "The gap is wider than any in our tests, so the band edges may be off by more than in those."]}, "run_times": {"this_property": ["The learned potential PET-OMat, first guess at the structure, which DFT may not use (42 atoms): 12 s on 4 vCPUs (AMD EPYC).", "The learned potential PET-OMat, screening and relaxations of candidate slabs, 4 runs: from 3.5 min (at most 128 atoms, 1 face) to 18 min (at most 200 atoms, 6 faces) on 16 vCPUs, summing to 35 min.", "r²SCAN relaxation in a fixed cell, 6 runs (cell with vacuum): from 26 s (84 atoms, 4 k-points, 8 steps) to 2.1 min (126 atoms, 6 k-points, 7 steps) on 16 vCPUs (AMD EPYC), summing to 6.8 min.", "r²SCAN single point, 12 runs: from 15 s (84 atoms, 4 k-points, cell with vacuum) to 6.8 min (126 atoms, 48 k-points, cell with vacuum) on 16 vCPUs (AMD EPYC), summing to 16 min.", "r²SCAN single point, 3 runs (42 atoms): from 20 s (3×3×3 k-mesh) to 43 s (30 k-points) on 4 vCPUs (AMD EPYC), summing to 90 s.", "r²SCAN single point with band energies, 3 runs (126 atoms, cell with vacuum): from 85 s (9 k-points, bands at 6 k-points) to 3.8 min (9 k-points, bands at 17 k-points) on 16 vCPUs (AMD EPYC), summing to 7.5 min.", "r²SCAN single point with band energies, 2 runs (42 atoms, bands at 1 k-point): 16 s (12 k-points) and 21 s (3×3×3 k-mesh) on 4 vCPUs (AMD EPYC).", "HSE06 single point with band energies (42 atoms, 12 k-points, bands at 1 k-point): 32 s on 16 vCPUs (AMD EPYC).", "HSE06 single point, 3 runs (84 atoms, cell with vacuum): from 84 s (2 k-points) to 1.7 min (4 k-points) on 16 vCPUs (AMD EPYC), summing to 4.7 min.", "Together these used 19 vCPU-hours.", "These runs were for 3 cuts of its faces together."]}}